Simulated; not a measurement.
{"step": "Ta(CH3)2(NH)Cl2* + H* → Ta(CH3)(NH)Cl2* + CH4*", "face": "ε-TaN(10-11)", "about": "Part of a network of reactions for the thermal atomic layer deposition of TaN on itself. The slab was cut from the crystal at rev-vdW-DF2's lattice (a = 5.210, c = 2.913 Å), and is 9.2 Å thick, with its lowest 58% of atoms held and N outermost. In rev-vdW-DF2 it had the lowest surface energy of 12 endings with the film's own formula, of 4 low-index faces that aren't polar, each in its smallest cell. In rev-vdW-DF2's tests of this slab with Cl, CO and an adatom, a finer k-mesh than the energies' moved an energy of adsorption by up to 0.02 eV (0.7%), a wider cell (where the site was the same) by 0.006 eV (0.3%), and more held layers by 0.03 eV (1.1%), where the percentages are of those energies' mean size. Vibrations are taken on a rigid slab, so by the reduced mass the stretch of a bond to one of its N, other than H's, can be a quarter or more too low. The film is taken to be this form of the crystal, though it may grow in another, or be amorphous.", "method": "Plane-wave PAW DFT in our DFT code. rev-vdW-DF2 made the structures and vibrations, from starts that learned potentials proposed, and r²SCAN+rVV10, optB88-vdW and RPBE are single points on those structures. optB88-vdW is close kin to rev-vdW-DF2, so their agreement shows little, and RPBE has no dispersion, so it binds large fragments too weakly. A star marks what is adsorbed. Each fragment is alone in its cell on a clean face, where a film that grows is crowded and rough. Energies are electronic, with no zero-point energy unless they say so. The slab is Ta48N48, with its lowest 56 atoms held, in a cell of 1.12 nm² by 27.5 Å, with a dipole correction. Its k-mesh is 2×2 shifted for structures and 3×3 shifted for energies, which are extrapolated from a Gaussian smearing of 0.2 eV. Each energy had a search for lower electronic states. rev-vdW-DF2's also tested for a magnet, and the other methods have spin only where it found one. Wavenumbers are with the slab held still, so by the reduced mass the stretch of a bond to one of its atoms is too low, by up to about half where that atom is much the lighter. Reactants and products are each at their lowest found, and apart, from runs that aren't among those timed here. Atoms count as bonded within 1.22 times the sum of their covalent radii plus 0.1 Å, and hollows of different stacking aren't told apart.", "search": "The learned potential PET-MAD began 36 scans and 80 guesses with the bonds half made, and refined the lowest, which it also tried at 24 other places. Another learned potential climbed from 32 copies of the lowest tops. A second search began from a low pose of Ta(CH3)2(NH)Cl2* that DFT had relaxed. DFT tried 4 of the lowest paths, and a lower one may exist. Moves between sites and conformers are taken to be faster than the step. One calculator jumped between all these structures, which is the likely cause of any warning on its trajectory's energy.", "known_errors": ["Against 15 barriers of small molecules on Ru, Rh, Ir and NiAl, derived from measurements (three are those of functionals that match molecular beams, one of them RPBE), the mean absolute error was 0.41 eV (46% of the mean size) in rev-vdW-DF2, 0.50 (55%) in r²SCAN+rVV10, 0.35 (39%) in optB88-vdW and 0.16 (18%) in RPBE. On average rev-vdW-DF2 put the 7 from the gas 0.56 eV (77%) too low, the 5 splittings on the surface 0.29 eV (31%) too low and the 3 recombinations 0.28 eV (22%) too high. In rev-vdW-DF2, 29 differences between them of over 0.2 eV (0.87 on average) were 58% off, and 86% had the right sign. So rev-vdW-DF2 missed our pass mark (0.2 eV and 25%, with differences under 50% off and 85% right in sign). RPBE met it. Trends between faces are barely tested. No measured case had a halogen, a precursor or a large ligand, or was on Mo or a silicide.", "In all 26 whole reactions that were checked against tabulated enthalpies (of metal halides, carbonyls and RuO₄), all four methods put the way from the gaseous precursor to the film too far uphill, by a mean 1.6 to 1.9 eV a molecule (47% to 57% of the mean size). Their spread doesn't show this error, and how it's shared among the steps is unknown.", "A random 162 steps were searched again on PET-MAD alone, about three times as hard and from another seed. In rev-vdW-DF2 its top was over 0.1 eV lower (about 14% of a typical barrier) in 24, and that much higher in 11. Only 10 of the lower ones were converged saddles that lead to the products, and those were at most 0.5 eV lower.", "As a test of the program alone, VASP made r²SCAN+rVV10 single points on the same structures for 1099 steps of smaller fragments without spin. Its barriers differed from our DFT code's by a mean 0.004 eV (0.6% of their mean size), and by at most 0.03."], "outcome": "The top is a saddle that was converged on DFT's forces, with a negative curvature along its mode. DFT relaxations from its two sides gave the structures before and after it. Those could stop at 0.05 eV/Å, so either may be a shelf and no true minimum.", "reaction_energy_eV": {"rev-vdW-DF2": -0.36, "r²SCAN+rVV10": -0.31, "optB88-vdW": -0.39, "RPBE": -0.75, "range": "0.44 eV, 97% of their mean size (0.08 eV without RPBE)", "signs": "agree"}, "in_rev-vdW-DF2": {"apart": {"Ta(CH3)2(NH)Cl2*": "Ta to 1 N and 2 Ta; Cl to 1 Ta (×2); N to 2 Ta", "H*": "H to 2 Ta", "Ta(CH3)(NH)Cl2*": "Ta to 1 N and 4 Ta; Cl to 1 Ta; N to 2 Ta", "CH4*": "C to 1 Ta; H to 1 Ta"}, "along_the_path": {"before": {"eV_against_the_top_on_the_structures_mesh": -0.19, "parting_Ta1–C6_Å": 2.2, "forming_C6–H14_Å": 2.24, "bonded": "Ta to 1 N and 2 Ta; Cl to 1 Ta (×2); N to 2 Ta; H to 1 N and 1 Ta"}, "top": {"eV_against_the_top_on_the_structures_mesh": 0.0, "parting_Ta1–C6_Å": 2.35, "forming_C6–H14_Å": 1.49, "bonded": "Ta to 1 N and 2 Ta; Cl to 1 Ta (×2); N to 2 Ta; H to 1 N"}, "after": {"eV_against_the_top_on_the_structures_mesh": -1.73, "parting_Ta1–C6_Å": 4.72, "forming_C6–H14_Å": 1.11, "bonded": "Ta to 1 N and 3 Ta; C to 1 Ta; Cl to 1 Ta (×2); N to 2 Ta"}}, "at_the_top": {"bonds_to_the_slab_Å": {"Ta1–N(s)": [2.18], "Ta1–Ta(s)": [2.96, 3.08], "Cl10–Ta(s)": [2.51], "Cl11–Ta(s)": [2.53], "N12–Ta(s)": [2.14, 2.26], "H14–N(s)": [1.24]}, "own_bonds_Å": {"Ta1–C2": 2.21, "Ta1–C6": 2.35, "Ta1–Cl10": 2.48, "Ta1–Cl11": 2.49, "Ta1–N12": 2.04, "Ta1–H14": 1.96}, "bader_charge_e": -0.77, "bader_charges_e": {"Ta1": 2.03, "C2": -0.41, "C6": -0.43, "Cl10": -0.62, "Cl11": -0.6, "N12": -1.43}, "work_function_eV": {"clean": 4.28, "with_it": 4.3}, "d_band_centre_of_the_bonded_atoms_when_clean_eV": 0.9, "largest_move_of_a_slab_atom_Å": 0.19, "wavenumbers_cm-1": "930i 56 70 86 112 119 143 149 176 186 216 239 266 275 283 314 358 398 429 474 499 581 643 681 717 798 909 1018 1169 1189 1354 1377 1388 1407 1654 2821 2894 2969 2973 3009 3033 3233"}}, "run_times": ["a search for a fragment's poses with the learned potential PET-MAD (109 atoms): 1,064 s on 16 vCPUs (Intel Xeon).", "a search for a step's saddles with the learned potential PET-MAD, 2 runs (110 atoms): 1,389 to 5,224 s each on 16 vCPUs (Intel Xeon).", "rev-vdW-DF2 search for a saddle and its ends in our DFT code, with the learned potential PET-MAD choosing the steps, 3 runs (110 atoms): 1,325 to 2,723 s each on 16 vCPUs (AMD EPYC, Intel Xeon).", "rev-vdW-DF2 relaxation of a slab in our DFT code (96 atoms): 72 s on 16 vCPUs (AMD EPYC).", "rev-vdW-DF2 single point on a slab in our DFT code, with a search for lower electronic states, 2 runs (96 atoms): 88 to 674 s each on 16 vCPUs (AMD EPYC, Intel Xeon).", "r²SCAN+rVV10 single point on a slab in our DFT code, with a search for lower electronic states, 2 runs (96 to 110 atoms): 280 to 599 s each on 16 vCPUs (AMD EPYC, Intel Xeon).", "optB88-vdW single point on a slab in our DFT code, with a search for lower electronic states, 2 runs (96 to 110 atoms): 127 to 173 s each on 16 vCPUs (AMD EPYC, Intel Xeon).", "RPBE single point on a slab in our DFT code, with a search for lower electronic states, 2 runs (96 to 110 atoms): 103 to 167 s each on 16 vCPUs (Intel Xeon).", "searches for saddles and their ends with a learned potential, and not DFT (110 atoms): 37 s on one shared H100.", "a run of our DFT code that needed more memory (110 atoms): 796 s on 16 vCPUs (AMD EPYC).", "rev-vdW-DF2 single point on a slab in our DFT code, with a search for lower electronic states (110 atoms): 1,060 s on 32 vCPUs (Intel Xeon).", "rev-vdW-DF2 force constants of an adsorbate by finite differences in our DFT code, 3 runs (110 atoms): 947 to 1,454 s each on 16 vCPUs (AMD EPYC)."]}